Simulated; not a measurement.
{"material": "HfO2 with Ca on 6.25% of the cation sites and compensating vacancies on 3.12% of the O sites, as a (001) film at -2% biaxial strain", "series": ["HfO2 with n Ca on cation sites and n anion vacancies, in a cell of 32 formula units, as a (001) film at -2% strain: the number n changes", "Fluorite oxides with 2 Ca on cation sites and 2 anion vacancies, in a cell of 32 formula units, as a (001) film at -2% strain: the host changes", "HfO2 with 2 X on cation sites and 2 anion vacancies, in a cell of 32 formula units, as a (001) film at -2% strain: the element X changes", "HfO2 with 2 Ca on cation sites and 2 anion vacancies, in a cell of 32 formula units, as a (001) film: the strain changes"], "method": "Plane-wave PAW DFT in our DFT code, with static nuclei, in a neutral periodic cell of 32 formula units, Hf30Ca2O62. Structures were searched with the learned potential PET-MAD, which also proposed the steps, and relaxed on r²SCAN+rVV10's forces at the k-point (¼, ¼, ¼). Values in r²SCAN, PBEsol and LDA are each relaxed again in that functional, on its own lattice, and HSE06's are single points on the r²SCAN+rVV10 structures. Energies, gaps and charges are taken on four k-points that include Γ, after a search for lower electronic states, which also tries spin in the main method, and in the others if the gap is narrow. A gap is between the last filled and the first empty level there, a defect's included. The smooth cutoff is centred at 570 eV, or 510 eV in HSE06. The film is a bulk cell with no surfaces, whose plane is held at this strain from the same composition's stress-free polar phase (positive is tensile). It can stretch and shear out of that plane. The polar phase's long axis is a, its polar and spacer layers alternate along b, and its polar axis is c. Space groups are those of the pure oxides. The starting state was tested for a plateau by relaxing its atoms further, towards 0.001 eV/Å, and then its cell if they moved, and any fall of over 0.5 meV per formula unit was kept. The reversed states and any minimum on a route weren't tested so. The cations are in one fixed quasi-random arrangement. Coordinations are Hoppe's effective ones, with their weighted bond lengths. The dopants' and vacancies' sites aren't searched again in the reversed state, so it can differ in energy. Uniform reversal is a climbing elastic band on which the rows of anions along c are held in step, as is the ions' net shift along a and b. The atoms are otherwise free. A barrier is its top over the starting state. That top wasn't tested for a second unstable direction, so a lower way may lie beside it. The polarisation is half the charge that a reversal moves along c, by Berry phases. Those phases, and the images' and the reversed state's energies, are at (¼, ¼, ¼). The steepest slope is the field along c at which the band's own path would run downhill throughout. Nothing is relaxed in a field, so it only estimates the intrinsic coercive field. Real films switch by nuclei and moving walls, at lower fields. The free path holds no atoms, and its barrier depends on the cell's size. It was searched with PET-MAD, on which its way between the saddles rests. The other methods have only the saddle that is highest in the main one.", "known_errors": ["The checks against measurements give mean differences, for r²SCAN+rVV10 unless another method is named. Our marks were set beforehand. A value's is in brackets, and changes between compositions or stresses have to be within 50% of their size, with 80% going the right way.", "The polarisation by the tetragonal route, against spontaneous ones inferred from Y-doped HfO2 films: 12% off on 3 values (mark 20%). This met our marks.", "That polarisation, against √3 times the remanent one of (111) HfO2 films with Ce, Y or Zr: 2.1 times as large on 5 values (mark 20%); the changes are 46% off; 2 of 2 go the right way. This missed our marks. A remanent value counts only the part of a film that is polar and switches.", "The steepest slope of a uniform reversal's energy against its polarisation, on the route where it's least, against the coercive fields along c of (111) HfO2 films with Ce, Y or Zr: 7.7 times as large on 5 values (mark 50%). This missed our marks. Films switch by nuclei and moving walls.", "Barriers have no measured values. Other dopants weren't checked, nor the effects of vacancies or strain.", "VASP's r²SCAN+rVV10 differs by 4% on 22 barriers (of 74 meV per formula unit on average).", "In undoped crystals, on 24 barriers (of 106 meV per formula unit on average), the differences from the RPA are 5% for r²SCAN+rVV10, 7% for r²SCAN, 5% for PBEsol, 9% for LDA and 12% for HSE06.", "The free path is searched twice, the second time harder, and the lower sound one is kept. ", "Our DFT code warns that the Berry phases' mesh is coarse, but 2×2×4 k-points changed 15 polarisations by 0.3% at most.", "Another quasi-random arrangement of the dopants changed 48 uniform barriers by 11% on average, and 37 meV per formula unit at most."], "doubts": ["Some of these results are doubtful; see the notes after them."], "starting_state": {"r²SCAN+rVV10": {"a_b_c_A": [5.136, 4.922, 5.154], "angles_deg": [89.8, 90.0, 90.0], "volume_per_cation_site_A3": 32.58, "by_element": {"Ca": {"coordination": 5.8, "bond_A": 2.283, "bader_charge_e": 1.57}, "Hf": {"coordination": 6.6, "bond_A": 2.109, "bader_charge_e": 2.72}, "O": {"coordination": 3.4, "bond_A": 2.113, "bader_charge_e": -1.36}}, "mean_anion_shifts_from_fluorite_A": {"tetragonal_along_a": 0.323, "polar_along_c": 0.279, "antipolar_along_c": 0.282}, "mean_stress_in_the_plane_GPa": -9.5}, "gap_eV": {"r²SCAN+rVV10": 4.04, "HSE06": 5.2}}, "uniform_reversal": {"by the tetragonal structure": {"motion": "The threefold oxygens go back through their fluorite sites, and the same layers end polar.", "barrier_meV_per_formula_unit": {"r²SCAN+rVV10": 61.1, "r²SCAN": 62.5, "PBEsol": 55.3, "LDA": 50.4, "HSE06": 55.0}, "polarisation_uC_per_cm2": {"r²SCAN+rVV10": 47.3, "r²SCAN": 46.8, "PBEsol": 47.8, "LDA": 48.5}, "steepest_slope_as_a_field_there_and_back_MV_per_cm": {"r²SCAN+rVV10": [12.0, 4.3], "r²SCAN": [12.3, 5.1], "PBEsol": [11.2, 4.1], "LDA": [10.2, 2.7]}, "reversed_state's_energy_meV_per_formula_unit": {"r²SCAN+rVV10": 51.7, "r²SCAN": 50.2, "PBEsol": 46.2, "LDA": 45.9}, "r²SCAN+rVV10": {"band": "It began as a straight one by the undistorted tetragonal structure, since a band by way of the relaxed tetragonal minimum was higher.", "anions'_mean_travel_against_the_cations_A": 0.49, "effective_charge_of_an_anion_over_that_travel_e": -2.03, "images": {"charge_switched_uC_per_cm2": [0.0, 5.5, 11.6, 18.5, 26.6, 36.7, 45.2, 54.9, 65.3, 73.7, 79.1, 88.2, 94.7], "energy_meV_per_formula_unit": [0.0, 5.6, 19.3, 35.5, 48.1, 52.2, 50.7, 49.6, 53.9, 59.5, 60.9, 55.9, 51.7], "largest_force_left_eV_per_A": 0.04}}, "top": {"r²SCAN+rVV10": {"a_b_c_A": [5.136, 4.922, 5.14], "angles_deg": [91.3, 90.1, 90.0], "volume_per_cation_site_A3": 32.47, "by_element": {"Ca": {"coordination": 6.5, "bond_A": 2.277, "bader_charge_e": 1.57}, "Hf": {"coordination": 6.5, "bond_A": 2.112, "bader_charge_e": 2.72}, "O": {"coordination": 3.4, "bond_A": 2.119, "bader_charge_e": -1.37}}, "mean_anion_shifts_from_fluorite_A": {"tetragonal_along_a": 0.256, "polar_along_c": -0.124, "antipolar_along_c": -0.104}, "mean_stress_in_the_plane_GPa": -10.2}, "gap_eV": {"r²SCAN+rVV10": 4.27, "HSE06": 5.42}}}, "with the layers changing roles": {"motion": "The spacer layers turn polar as the polar ones turn into spacers. Halfway is the Pbcn structure, or the tetragonal one where the antipolar shift vanishes.", "barrier_meV_per_formula_unit": {"r²SCAN+rVV10": 77.5, "r²SCAN": 77.4, "PBEsol": 72.4, "LDA": 70.5, "HSE06": 71.9}, "polarisation_uC_per_cm2": {"r²SCAN+rVV10": 51.9, "r²SCAN": 50.7, "PBEsol": 52.2, "LDA": 53.7}, "steepest_slope_as_a_field_there_and_back_MV_per_cm": {"r²SCAN+rVV10": [12.0, 6.2], "r²SCAN": [12.1, 6.0], "PBEsol": [11.5, 5.2], "LDA": [10.2, 4.4]}, "reversed_state's_energy_meV_per_formula_unit": {"r²SCAN+rVV10": 55.3, "r²SCAN": 54.6, "PBEsol": 54.7, "LDA": 57.5}, "antipolar_shift_near_halfway_A": {"r²SCAN+rVV10": 0.05, "r²SCAN": 0.05, "PBEsol": 0.05, "LDA": 0.04}, "r²SCAN+rVV10": {"anions'_mean_travel_against_the_cations_A": 0.535, "effective_charge_of_an_anion_over_that_travel_e": -2.04, "images": {"charge_switched_uC_per_cm2": [0.0, 7.1, 13.4, 19.0, 23.5, 27.8, 34.1, 42.7, 55.3, 67.7, 76.7, 92.1, 103.8], "energy_meV_per_formula_unit": [0.0, 9.0, 24.2, 36.0, 42.9, 47.4, 50.5, 50.2, 55.5, 72.5, 77.4, 66.9, 55.3], "largest_force_left_eV_per_A": 0.04}}, "top": {"r²SCAN+rVV10": {"a_b_c_A": [5.136, 4.922, 5.144], "angles_deg": [90.6, 90.7, 90.0], "volume_per_cation_site_A3": 32.51, "by_element": {"Ca": {"coordination": 6.4, "bond_A": 2.296, "bader_charge_e": 1.57}, "Hf": {"coordination": 6.5, "bond_A": 2.109, "bader_charge_e": 2.72}, "O": {"coordination": 3.3, "bond_A": 2.116, "bader_charge_e": -1.37}}, "mean_anion_shifts_from_fluorite_A": {"tetragonal_along_a": 0.263, "polar_along_c": -0.11, "antipolar_along_c": 0.139}, "mean_stress_in_the_plane_GPa": -10.4}, "gap_eV": {"r²SCAN+rVV10": 4.32, "HSE06": 5.45}}}, "across the cation planes": {"motion": "The threefold oxygens go on through a plane of cations, by the Pbcm structure. That moves charge the opposite way to the other two routes.", "barrier_meV_per_formula_unit": {"r²SCAN+rVV10": 133.6, "r²SCAN": 143.8, "PBEsol": 131.6, "LDA": 129.1, "HSE06": 151.1}, "polarisation_uC_per_cm2": {"r²SCAN+rVV10": 64.1, "r²SCAN": 64.6, "PBEsol": 64.0, "LDA": 64.7}, "steepest_slope_as_a_field_there_and_back_MV_per_cm": {"r²SCAN+rVV10": [21.3, 21.4], "r²SCAN": [21.9, 22.0], "PBEsol": [21.5, 21.6], "LDA": [22.6, 22.8]}, "reversed_state's_energy_meV_per_formula_unit": {"r²SCAN+rVV10": 0.0, "r²SCAN": 0.0, "PBEsol": -0.1, "LDA": -0.1}, "r²SCAN+rVV10": {"anions'_mean_travel_against_the_cations_A": 0.689, "effective_charge_of_an_anion_over_that_travel_e": -1.95, "images": {"charge_switched_uC_per_cm2": [0.0, 6.4, 13.9, 22.9, 32.5, 42.1, 51.1, 58.1, 61.9, 63.5, 64.3, 67.8, 77.1, 81.5, 87.8, 96.6, 106.3, 114.7, 121.8, 128.2], "energy_meV_per_formula_unit": [0.0, 7.3, 32.4, 71.4, 106.4, 127.7, 133.3, 129.6, 124.5, 121.2, 120.2, 127.2, 133.8, 132.4, 125.3, 104.2, 68.3, 31.5, 7.3, 0.0], "largest_force_left_eV_per_A": 0.07}}, "top": {"r²SCAN+rVV10": {"a_b_c_A": [5.136, 4.922, 5.124], "angles_deg": [89.9, 89.7, 90.0], "volume_per_cation_site_A3": 32.39, "by_element": {"Ca": {"coordination": 5.7, "bond_A": 2.301, "bader_charge_e": 1.58}, "Hf": {"coordination": 6.3, "bond_A": 2.109, "bader_charge_e": 2.71}, "O": {"coordination": 3.2, "bond_A": 2.108, "bader_charge_e": -1.36}}, "mean_anion_shifts_from_fluorite_A": {"tetragonal_along_a": 0.376, "polar_along_c": 0.685, "antipolar_along_c": 0.675}, "mean_stress_in_the_plane_GPa": -4.8}, "gap_eV": {"r²SCAN+rVV10": 3.65, "HSE06": 4.78}}}}, "easiest_uniform_route": {"r²SCAN+rVV10": "by the tetragonal structure", "r²SCAN": "by the tetragonal structure", "PBEsol": "by the tetragonal structure", "LDA": "by the tetragonal structure", "HSE06": "by the tetragonal structure"}, "lowest_free_path_found": {"search": "PET-MAD relaxed 14 paths, towards 3 reversed states. The one that was kept, by its r²SCAN+rVV10 top, began as the route across the cation planes, taken by single rows of oxygen. It has 8 high summits in PET-MAD, of which r²SCAN+rVV10 refined 1.", "barrier_meV_per_formula_unit": {"r²SCAN+rVV10": 28.1, "r²SCAN": 27.4, "PBEsol": 25.9, "LDA": 28.7, "HSE06": 29.0}, "PET-MAD": {"deepest_well_on_the_way_under_both_polar_states_meV_per_formula_unit": 31}, "r²SCAN+rVV10": {"barrier_eV_per_cell": 0.9, "barrier_over_the_lowest_uniform_one": 0.46, "rows_of_oxygen_at_the_top": {"under a fifth of the way": 0, "on their way": 3, "over four fifths of the way": 5}}, "top": {"r²SCAN+rVV10": {"a_b_c_A": [5.136, 4.922, 5.175], "angles_deg": [92.4, 90.1, 90.0], "volume_per_cation_site_A3": 32.68, "by_element": {"Ca": {"coordination": 5.9, "bond_A": 2.287, "bader_charge_e": 1.58}, "Hf": {"coordination": 6.5, "bond_A": 2.107, "bader_charge_e": 2.71}, "O": {"coordination": 3.3, "bond_A": 2.109, "bader_charge_e": -1.36}}, "mean_anion_shifts_from_fluorite_A": {"tetragonal_along_a": 0.292, "polar_along_c": 0.863, "antipolar_along_c": 0.855}, "mean_stress_in_the_plane_GPa": -8.8}, "gap_eV": {"r²SCAN+rVV10": 4.06, "HSE06": 5.23}}}, "changes": {"from": "HfO2 with Ca on 6.25% of the cation sites and compensating vacancies on 3.12% of the O sites, as a (001) film at 0% biaxial strain", "the barrier to uniform reversal by the tetragonal structure, in meV per formula unit": {"r²SCAN+rVV10": 0.5, "r²SCAN": 3.4, "PBEsol": -0.7, "LDA": -6.2, "HSE06": -0.1, "methods_agree_on_the_sign": "no"}, "the barrier to uniform reversal with the layers changing roles, in meV per formula unit": {"r²SCAN+rVV10": 6.0, "PBEsol": 4.6, "LDA": 2.7, "HSE06": 5.1, "methods_agree_on_the_sign": "yes among these, but there is no value in r²SCAN", "note": "The other case's record lists a doubt on this."}, "the barrier to uniform reversal across the cation planes, in meV per formula unit": {"r²SCAN+rVV10": -23.2, "r²SCAN": -22.1, "PBEsol": -24.5, "LDA": -27.1, "HSE06": -28.8, "methods_agree_on_the_sign": "yes"}, "the barrier on the lowest free path found, in meV per formula unit": {"r²SCAN+rVV10": -2.9, "r²SCAN": -3.0, "PBEsol": -2.1, "LDA": -1.6, "HSE06": -2.7, "methods_agree_on_the_sign": "too close to tell", "note": "The other case's record lists a doubt on this."}, "the polarisation that reverses by the tetragonal structure, in μC/cm²": {"r²SCAN+rVV10": 2.8, "r²SCAN": 3.6, "PBEsol": 2.7, "LDA": 1.4, "methods_agree_on_the_sign": "yes"}, "the polarisation that reverses across the cation planes, in μC/cm²": {"r²SCAN+rVV10": -0.6, "r²SCAN": -1.0, "PBEsol": -0.5, "LDA": 0.3, "methods_agree_on_the_sign": "too close to tell"}}, "r²SCAN+rVV10_structure_at_the_top_by_the_tetragonal_structure": {"cell_A": [[10.272, 0.0, 0.0], [0.0, 9.844, 0.0], [-0.01, -0.235, 10.276]], "fractional_positions": {"Ca": "0.9934 0.0051 0.0310; 0.2509 0.5039 0.2773", "Hf": "0.9973 0.0038 0.5297; 0.0145 0.2426 0.2785; 0.0061 0.2483 0.7791; 0.9919 0.5098 0.0317; 0.9978 0.4919 0.5154; 0.0131 0.7469 0.2822; 0.0200 0.7333 0.7658; 0.2483 0.9981 0.2748; 0.2550 0.9992 0.7738; 0.2284 0.2358 0.0153; 0.2384 0.2484 0.5303; 0.2622 0.5068 0.7848; 0.2353 0.7476 0.0319; 0.2441 0.7415 0.5286; 0.4847 0.0139 0.0272; 0.4851 0.0080 0.5223; 0.5085 0.2428 0.2821; 0.5030 0.2563 0.7748; 0.5056 0.5179 0.0170; 0.4903 0.5091 0.5224; 0.5100 0.7407 0.2775; 0.5171 0.7545 0.7717; 0.7622 0.0113 0.2778; 0.7450 0.0176 0.7627; 0.7339 0.2431 0.0280; 0.7394 0.2502 0.5235; 0.7598 0.5073 0.2765; 0.7662 0.5133 0.7744; 0.7377 0.7515 0.0341; 0.7496 0.7510 0.5242", "O": "0.1409 0.1256 0.1564; 0.1078 0.1126 0.4011; 0.1409 0.1163 0.6499; 0.1114 0.1222 0.8952; 0.0991 0.3677 0.1300; 0.1442 0.3630 0.4007; 0.0853 0.3611 0.6369; 0.1590 0.3643 0.8795; 0.1299 0.6238 0.1426; 0.1071 0.6251 0.4091; 0.1480 0.6153 0.6548; 0.1142 0.6135 0.8984; 0.1046 0.8690 0.1577; 0.1629 0.8670 0.3959; 0.0983 0.8650 0.6378; 0.1450 0.8642 0.8851; 0.3829 0.1660 0.1405; 0.3557 0.1387 0.3989; 0.3892 0.1367 0.6494; 0.3543 0.1351 0.8934; 0.4137 0.3906 0.3755; 0.3396 0.3916 0.6337; 0.4018 0.3890 0.8973; 0.3888 0.6256 0.1421; 0.3715 0.6503 0.4061; 0.3975 0.6362 0.6544; 0.3651 0.6451 0.8986; 0.3340 0.9073 0.1130; 0.4164 0.9024 0.3598; 0.3452 0.8904 0.6232; 0.4179 0.8991 0.8673; 0.6324 0.1095 0.1486; 0.6110 0.1108 0.3999; 0.6344 0.1276 0.6459; 0.6004 0.1238 0.8958; 0.5668 0.3586 0.1224; 0.6665 0.3528 0.3670; 0.5854 0.3667 0.6246; 0.6606 0.3697 0.8747; 0.6409 0.6148 0.1500; 0.6142 0.6101 0.3987; 0.6498 0.6256 0.6473; 0.6170 0.6244 0.8947; 0.5731 0.8515 0.1133; 0.6656 0.8534 0.3694; 0.5982 0.8746 0.6269; 0.6849 0.8670 0.8748; 0.8748 0.1569 0.1584; 0.8637 0.1376 0.4043; 0.8880 0.1363 0.6471; 0.8522 0.1317 0.8927; 0.8267 0.4070 0.1078; 0.9082 0.3946 0.3633; 0.8355 0.3945 0.6208; 0.9145 0.4060 0.8694; 0.8880 0.6435 0.1527; 0.8604 0.6354 0.4003; 0.9003 0.6299 0.6438; 0.8690 0.6658 0.8954; 0.8315 0.8972 0.1254; 0.9083 0.8912 0.3835; 0.8532 0.8838 0.6477"}}, "notes_on_the_results": {"doubts": ["In PET-MAD the free path passes through a structure 31 meV per formula unit below both polar states. The barrier that is given counts from the start, and the climb out of that structure is larger."]}, "run_times": ["tighter r²SCAN+rVV10 relaxations of the phases in our DFT code, 6 runs (94 atoms): 57 to 240 s each on 8 vCPUs (AMD EPYC 9755, Intel Xeon).", "one route's r²SCAN+rVV10 relaxations and elastic bands in our DFT code, with starts and steps from PET-MAD, 4 runs (94 atoms): 839 to 2,308 s each on 8 vCPUs (AMD EPYC 9755).", "a search for paths with PET-MAD, and its r²SCAN+rVV10 saddles in our DFT code, 2 runs (94 atoms): 1,132 to 1,821 s each on 16 vCPUs (Intel Xeon 6975P-C).", "r²SCAN+rVV10 single points in our DFT code, with a search for lower electronic states and Bader charges (94 atoms): 2,363 s on 8 vCPUs (AMD EPYC 9755).", "the phases, bands and saddle relaxed again in r²SCAN, in our DFT code, with steps from PET-MAD (94 atoms): 2,367 s on 8 vCPUs (AMD EPYC 9755).", "tighter r²SCAN relaxations of the phases in our DFT code (94 atoms): 305 s on 8 vCPUs (AMD EPYC 9755).", "r²SCAN single points in our DFT code, with a search for lower electronic states (94 atoms): 1,287 s on 8 vCPUs (AMD EPYC 9755).", "the phases, bands and saddle relaxed again in PBEsol, in our DFT code, with steps from PET-MAD (94 atoms): 1,838 s on 8 vCPUs (AMD EPYC 9755).", "tighter PBEsol relaxations of the phases in our DFT code (94 atoms): 282 s on 8 vCPUs (AMD EPYC 9755).", "PBEsol single points in our DFT code, with a search for lower electronic states (94 atoms): 273 s on 8 vCPUs (AMD EPYC 9755).", "the phases, bands and saddle relaxed again in LDA, in our DFT code, with steps from PET-MAD (94 atoms): 2,299 s on 8 vCPUs (AMD EPYC 9755).", "tighter LDA relaxations of the phases in our DFT code (94 atoms): 253 s on 8 vCPUs (AMD EPYC 9755).", "LDA single points in our DFT code, with a search for lower electronic states (94 atoms): 243 s on 8 vCPUs (AMD EPYC 9755).", "HSE06 single points in our DFT code, with a search for lower electronic states, 2 runs (94 atoms): 14 to 77 s each on one H100.", "r²SCAN+rVV10 single points in our DFT code, with a search for lower electronic states and Berry phases (94 atoms): 2,866 s on 8 vCPUs (AMD EPYC 9755).", "r²SCAN single points in our DFT code, with a search for lower electronic states and Berry phases (94 atoms): 3,578 s on 8 vCPUs (AMD EPYC 9755).", "PBEsol single points in our DFT code, with a search for lower electronic states and Berry phases (94 atoms): 784 s on 8 vCPUs (AMD EPYC 9755).", "LDA single points in our DFT code, with a search for lower electronic states and Berry phases (94 atoms): 753 s on 8 vCPUs (AMD EPYC 9755)."]}